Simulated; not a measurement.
{"formula": "Mg2Ge", "space_group": "Fm-3m", "property": "an insulator's quasiparticle gap, as photoemission measures it", "method": {"name": "G₀W₀, starting from the crystal as relaxed in r²SCAN", "program": "dft", "settings": {"start": "PBE"}, "as_run": ["G₀W₀ from PBE, by the DFT code, on the structure that r²SCAN relaxed in the DFT code, with the screening's full dependence on frequency and without spin–orbit coupling or phonons."], "by_quantity": ["band gap, least direct gap: G₀W₀ from PBE"], "in_general": "One step of many-body perturbation theory corrects a starting functional's band edges for screened exchange and correlation. Excitons, phonons and spin–orbit coupling, which usually lower absorption edges, are left out. Started from r²SCAN it averaged 0.1 eV above 24 simple solids' measured gaps, and started from HSE06 0.3, scattering by 0.2. From r²SCAN, shallow filled d levels left gaps too narrow, by 1.4 eV in CuCl and 0.5 in ZnO, probably partly because our basis is incomplete. The DFT code calculates the quasiparticle levels. Our own scripts extrapolate them in plane waves and k-points, interpolate the corrections onto the crystal's denser bands, and for heavy atoms may estimate spin–orbit coupling from its effect in r²SCAN.", "caveats": ["One step of GW depends on its start. From PBE it usually leaves gaps too narrow, most with shallow filled d levels, or where it more than doubles PBE's gap."]}, "notes": ["G₀W₀ from PBE, by the DFT code, on the structure that r²SCAN relaxed in the DFT code, with the screening's full dependence on frequency and without spin–orbit coupling or phonons."], "caution": "Some of these results are doubtful; see the notes after them.", "values": {"band_gap_by_G₀W₀_from_PBE_in_eV": 0.68, "least_direct_gap_by_G₀W₀_from_PBE_in_eV": 1.66, "excess_of_the_least_direct_gap_over_the_band_gap_by_G₀W₀_from_PBE_in_eV": 0.98}, "structure": {"cell": {"a": 6.367}, "sites": [["Mg", "8c", 0.25, 0.25, 0.25], ["Ge", "4a", 0, 0, 0]], "relaxed_in": "r²SCAN", "starting_structure": "a measured one from the Crystallography Open Database"}, "notes_on_the_results": {"notes": ["Band gap by G₀W₀: 0.68 eV, indirect, from Γ to X. The least direct gap is 1.66 eV, at Γ.", "In PBE, G₀W₀'s two edge states lie 0.13 eV apart. With bare exact exchange in place of PBE's exchange and correlation they would lie 4.3 eV apart, so screening takes back 3.6 eV. The quasiparticles' weights Z are 0.75 at the top and 0.77 at the bottom.", "Convergence: 216 k-points, with the screening and the empty bands cut off at 100 eV, give an unconverged 0.46 eV. Extrapolating the mesh, from 64 and 216 points, changes that by +0.03 eV. Extrapolating the basis, by runs with harder PAW files and cutoffs of up to 600 eV on a coarser mesh, changes it by +0.20 eV. The numerical error is about ±0.07 eV, mostly from the basis.", "So narrow a gap in PBE screens too strongly, and one step of GW from it is unreliable. Spin–orbit coupling narrows r²SCAN's gap by 0.07 eV."], "on_the_method": {"caveats": ["So narrow a gap in PBE screens too strongly, and one step of GW from it is unreliable.", "The numerical error is about ±0.07 eV, mostly from the basis."], "uncertainty_of_the_calculation": {"band gap": "0.07 eV"}}}, "run_times": {"this_calculation": ["G₀W₀@PBE quasiparticle energies with their ground state, 5 runs (3 atoms): from 5 s (3×3×3 k-mesh, 164 bands, 100 eV screening cutoff) to 9.1 min (3×3×3 k-mesh, 1,189 bands, 400 eV screening cutoff) on 4 vCPUs (Intel Xeon), summing to 12 min.", "G₀W₀@PBE quasiparticle energies with their ground state (3 atoms, 3×3×3 k-mesh, 2,171 bands, 600 eV screening cutoff): 8.6 min on 16 vCPUs (Intel Xeon).", "PBE ground state for G₀W₀, unfinished (3 atoms, 2×2×2 k-mesh): 1 s on 4 vCPUs (AMD EPYC).", "r²SCAN single point with band energies (3 atoms, 7×7×7 k-mesh, bands at 13 k-points): 4 s on 4 vCPUs (Intel Xeon).", "r²SCAN+SOC single point with band energies (3 atoms, 6×6×6 k-mesh, with a search for the band edges over many further k-points): 15 s on 4 vCPUs (Intel Xeon).", "Together these used 3.1 vCPU-hours."]}}